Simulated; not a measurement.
{"step": "CH2OH* → HCHO* + H*", "face": "tetragonal MoSi₂(112)", "about": "Part of a network of reactions for the thermal atomic layer deposition of MoSi2 on itself. The slab was cut from the crystal at rev-vdW-DF2's lattice (a = 3.215, c = 7.867 Å), and is 8.3 Å thick, with its lowest 57% of atoms held and Si outermost. In rev-vdW-DF2 it had the lowest surface energy of 19 endings of 9 low-index faces that aren't polar, each in its smallest cell, at chemical potentials midway between those of the film's equilibria with its two neighbouring solids. In rev-vdW-DF2's tests of this slab with Cl, CO and an adatom, a finer k-mesh than the energies' moved an energy of adsorption by up to 0.02 eV (1.8%), a wider cell (where the site was the same) by 0.03 eV (2.3%), and more held layers by 0.09 eV (7.4%), where the percentages are of those energies' mean size. Its outer atoms shift off their symmetric places, in patterns that lie within 0.02 eV a cell of one another. The film is taken to be this form of the crystal, though it may grow in another, or be amorphous.", "method": "Plane-wave PAW DFT in our DFT code. rev-vdW-DF2 made the structures and vibrations, from starts that learned potentials proposed, and r²SCAN+rVV10, optB88-vdW and RPBE are single points on those structures. optB88-vdW is close kin to rev-vdW-DF2, so their agreement shows little, and RPBE has no dispersion, so it binds large fragments too weakly. A star marks what is adsorbed. Each fragment is alone in its cell on a clean face, where a film that grows is crowded and rough. Energies are electronic, with no zero-point energy unless they say so. The slab is Mo24Si60, with its lowest 48 atoms held, in a cell of 1.24 nm² by 25 Å, with a dipole correction. Its k-mesh is 2×2 shifted for structures and 3×3 for energies, which are extrapolated from a Gaussian smearing of 0.2 eV. Each energy had a search for lower electronic states. rev-vdW-DF2's also tested for a magnet, and the other methods have spin only where it found one. Wavenumbers are with the slab held still, so by the reduced mass the stretch of a bond to one of its atoms is too low, by up to about half where that atom is much the lighter. Reactants and products are each at their lowest found, and apart, from runs that aren't among those timed here. Atoms count as bonded within 1.22 times the sum of their covalent radii plus 0.1 Å, and hollows of different stacking aren't told apart.", "search": "The learned potential PET-MAD began 18 scans and 40 guesses with the bonds half made, and refined the lowest, which it also tried at 24 other places. Another learned potential climbed from 32 copies of the lowest tops. DFT tried 4 of the lowest paths, and a lower one may exist. Moves between sites and conformers are taken to be faster than the step. One calculator jumped between all these structures, which is the likely cause of any warning on its trajectory's energy.", "known_errors": ["Against 15 barriers of small molecules on Ru, Rh, Ir and NiAl, derived from measurements (three are those of functionals that match molecular beams, one of them RPBE), the mean absolute error was 0.41 eV (46% of the mean size) in rev-vdW-DF2, 0.50 (55%) in r²SCAN+rVV10, 0.35 (39%) in optB88-vdW and 0.16 (18%) in RPBE. On average rev-vdW-DF2 put the 7 from the gas 0.56 eV (77%) too low, the 5 splittings on the surface 0.29 eV (31%) too low and the 3 recombinations 0.28 eV (22%) too high. In rev-vdW-DF2, 29 differences between them of over 0.2 eV (0.87 on average) were 58% off, and 86% had the right sign. So rev-vdW-DF2 missed our pass mark (0.2 eV and 25%, with differences under 50% off and 85% right in sign). RPBE met it. Trends between faces are barely tested. No measured case had a halogen, a precursor or a large ligand, or was on Mo or a silicide.", "A random 162 steps were searched again on PET-MAD alone, about three times as hard and from another seed. In rev-vdW-DF2 its top was over 0.1 eV lower (about 14% of a typical barrier) in 24, and that much higher in 11. Only 10 of the lower ones were converged saddles that lead to the products, and those were at most 0.5 eV lower.", "As a test of the program alone, VASP made r²SCAN+rVV10 single points on the same structures for 1099 steps of smaller fragments without spin. Its barriers differed from our DFT code's by a mean 0.004 eV (0.6% of their mean size), and by at most 0.03."], "outcome": "The top is a saddle that was converged on DFT's forces, with a negative curvature along its mode. DFT relaxations from its two sides gave the structures before and after it. Those could stop at 0.05 eV/Å, so either may be a shelf and no true minimum.", "top_above_the_reactants_eV": {"rev-vdW-DF2": 0.94, "r²SCAN+rVV10": 0.98, "optB88-vdW": 1.02, "RPBE": 1.26, "range": "0.32 eV, 30% of their mean size (0.08 eV without RPBE)"}, "reaction_energy_eV": {"rev-vdW-DF2": -0.62, "r²SCAN+rVV10": -0.7, "optB88-vdW": -0.69, "RPBE": -0.43, "range": "0.27 eV, 44% of their mean size (0.08 eV without RPBE)", "signs": "agree"}, "rates": {"about": "By transition-state theory, at kT/h over the highest in free energy of the top and the two sides, with no tunnelling, diffusion or count of equivalent paths. Where two fragments meet, a constant is per site, and is to be multiplied by both coverages. The adsorbate's atoms vibrate harmonically on a rigid slab, with imaginary modes and those under 50 cm⁻¹ raised to that, which understates the entropy of what is loosely bound.", "°C": [200, 300, 400], "forward": {"rev-vdW-DF2_zero_point_change_to_the_top_eV": -0.16, "rev-vdW-DF2_prefactor_over_the_top_at_300_°C_per_s": "4.2e+11", "log10_rate_constant_per_s": {"rev-vdW-DF2": [3.3, 4.7, 5.8], "r²SCAN+rVV10": [2.8, 4.4, 5.5], "optB88-vdW": [2.5, 4.1, 5.2], "RPBE": [-0.1, 2.0, 3.4], "range": [3.4, 2.7, 2.4], "range_without_RPBE": [0.8, 0.6, 0.6]}}, "backward": {"rev-vdW-DF2_zero_point_change_to_the_top_eV": -0.07, "rev-vdW-DF2_prefactor_over_the_top_at_300_°C_per_s": "5.0e+12", "log10_rate_constant_per_s": {"rev-vdW-DF2": [-3.3, -0.4, 1.5], "r²SCAN+rVV10": [-4.6, -1.5, 0.6], "optB88-vdW": [-4.8, -1.7, 0.5], "RPBE": [-4.6, -1.5, 0.6], "range": [1.5, 1.3, 1.0], "range_without_RPBE": [1.5, 1.3, 1.0]}}}, "in_rev-vdW-DF2": {"apart": {"CH2OH*": "C to 1 Si", "HCHO*": "C to 1 Si; O to 1 Si", "H*": "H to 1 Si"}, "along_the_path": {"before": {"eV_against_the_top_on_the_structures_mesh": -0.39, "parting_O4–H5_Å": 0.99, "bonded": "C to 1 Si; O to 1 Si"}, "top": {"eV_against_the_top_on_the_structures_mesh": 0.0, "parting_O4–H5_Å": 1.29, "bonded": "C to 1 Si; O to 1 Si; H to 1 Mo"}, "after": {"eV_against_the_top_on_the_structures_mesh": -1.03, "parting_O4–H5_Å": 2.58, "bonded": "C to 1 Si; O to 1 Si; H to 1 Mo and 1 Si"}}, "at_the_top": {"bonds_to_the_slab_Å": {"C1–Si(s)": [1.98], "O4–Si(s)": [1.84], "H5–Mo(s)": [2.09]}, "own_bonds_Å": {"C1–H2": 1.1, "C1–H3": 1.1, "C1–O4": 1.46}, "bader_charge_e": -1.07, "bader_charges_e": {"C1": -0.18, "H2": 0.05, "H3": 0.05, "O4": -1.17, "H5": 0.19}, "work_function_eV": {"clean": 4.58, "with_it": 4.42}, "d_band_centre_of_the_bonded_atoms_when_clean_eV": -0.28, "largest_move_of_a_slab_atom_Å": 0.53, "wavenumbers_cm-1": "1238i 162 262 304 415 507 690 873 967 1035 1149 1169 1389 2955 3032", "structure_Å": "C1 0.00 0.00 1.32; H2 0.58 0.93 1.36; H3 -0.75 -0.02 2.13; O4 0.89 -1.14 1.51; H5 0.23 -2.00 0.81; Si(s) -0.94 -0.34 -0.39; Si(s) 2.00 -1.25 0.04; Mo(s) 0.00 -2.65 -1.16"}}, "run_times": ["a search for a fragment's poses with the learned potential PET-MAD (89 atoms): 220 s on 16 vCPUs (AMD EPYC).", "a search for a step's saddles with the learned potential PET-MAD (89 atoms): 1,843 s on 16 vCPUs (AMD EPYC).", "rev-vdW-DF2 search for a saddle and its ends in our DFT code, with the learned potential PET-MAD choosing the steps, 2 runs (89 atoms): 412 to 973 s each on 16 vCPUs (AMD EPYC).", "rev-vdW-DF2 relaxation of a slab in our DFT code (84 atoms): 23 s on 16 vCPUs (AMD EPYC).", "rev-vdW-DF2 single point on a slab in our DFT code, with a search for lower electronic states, 3 runs (84 to 89 atoms): 16 to 270 s each on 16 vCPUs (AMD EPYC).", "r²SCAN+rVV10 single point on a slab in our DFT code, with a search for lower electronic states, 2 runs (84 to 89 atoms): 92 to 162 s each on 16 vCPUs (AMD EPYC).", "optB88-vdW single point on a slab in our DFT code, with a search for lower electronic states, 2 runs (84 to 89 atoms): 29 to 87 s each on 16 vCPUs (AMD EPYC).", "RPBE single point on a slab in our DFT code, with a search for lower electronic states, 2 runs (84 to 89 atoms): 41 to 52 s each on 16 vCPUs (AMD EPYC).", "searches for saddles and their ends with a learned potential, and not DFT (89 atoms): 8 s on one shared H100.", "rev-vdW-DF2 force constants of an adsorbate by finite differences in our DFT code (89 atoms): 587 s on 16 vCPUs (AMD EPYC)."]}